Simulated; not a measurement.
{"formula": "CrNbN", "space_group": "P4/nmm", "property": "orbital make-up of the electronic states", "method": {"name": "r²SCAN, with Löwdin's projections of the states", "program": "our DFT code", "known_error": "In our tests on 61 crystals, our DFT code and VASP agreed within 0.05 eV on a centre and 1 point on a share nine times in ten, but another choice of orbitals often changes a share by 10 to 60% of itself, and typically moves a centre by 0.1 eV, or by 0.3 for an early metal's d and 0.7 for a metal's p."}, "notes": ["Our DFT code projects the states on free atoms' orbitals, made orthogonal by Löwdin's method, and our own script averages over energy, so counts and shares are approximate.", "A shell's centre is the mean energy of the middle 80% of its filled states, over all its element's atoms, and its marks are the means around their 10% and 90% points. Its count includes its share of the bonds, so a formally empty shell has one too.", "What a shell has below the lowest energy that is counted, as in the 2s bands of N, O and F, is left out, so its count can be short.", "Energies are from the Fermi level, and states are counted down to −12 eV. A shell may have gaps between its marks, so its centre is a mean and needn't be a level. Weight in a distant band can pull a mark far out, and the centre too.", "Densities of states are of both spins, and are converged to about 5%, except beside narrow peaks and in dips. Those at the Fermi level are averaged over about 0.1 eV, so beside a steep edge they take in its tail.", "The rest of the states lies in shells that aren't named, such as most elements' outer s, or in no orbital, as between the atoms. Most metals' empty p shells aren't projected on, so their neighbours' counts and shares take in part of that weight.", "The remaining notes are on the crystal's structure and ground state.", "r²SCAN can give a metal moments that are too large, or that the real one lacks, and can choose the wrong order.", "r²SCAN puts the magnetic metals Cr, Fe and Co too low in energy beside many of their compounds, so this crystal's energy above the hull may be too high."], "values": {"filled_shells": {"Cr 3d": {"electrons_per_atom": 5.0, "centre_eV": -2.37, "lower_mark_eV": -4.2, "upper_mark_eV": -1.0}, "Nb 4d": {"electrons_per_atom": 3.6, "centre_eV": -4.06, "lower_mark_eV": -7.3, "upper_mark_eV": -0.9}, "N 2p": {"electrons_per_atom": 4.1, "centre_eV": -5.95, "lower_mark_eV": -7.6, "upper_mark_eV": -3.0}}, "states_at_the_fermi_level_per_eV_per_atom": 0.41, "mean_states_per_eV_per_atom_in_ranges_from_the_fermi_level": {"−1.5 to 0 eV": 0.39, "−0.3 to 0 eV": 0.36, "0 to 0.3 eV": 0.39, "0 to 1.5 eV": 0.74}, "shares_at_the_fermi_level_percent": {"Nb 4d": 47, "Cr 3d": 44, "N 2p": 6, "the rest": 3}, "states_at_the_fermi_level_per_eV_per_atom_of_its_element": {"Cr 3d": 0.54, "Nb 4d": 0.58, "N 2p": 0.069}}, "structure": {"origin_choice": 2, "cell": {"a": 3.027, "c": 7.405}, "sites": [["Cr", "2c", 0.25, 0.25, 0.0894], ["Nb", "2c", 0.25, 0.25, 0.6746], ["N", "2c", 0.25, 0.25, 0.3636]], "relaxed_in": "r²SCAN", "starting_structure": "a measured one from the Crystallography Open Database"}, "ground_state": {"method": "r²SCAN", "program": "our DFT code", "energy_above_hull_meV_per_atom": 70, "magnetic_order": "antiferromagnetic"}, "notes_on_the_results": {"notes": ["Within 1.5 eV of the Fermi level the density of states, per eV and atom and averaged over about 0.1 eV, is highest (1.48) at +0.95 eV. Within 1.5 eV of the Fermi level it is lowest (0.25) at −0.85 eV."]}, "run_times": {"this_property": ["Our DFT code, r²SCAN single point with density of states (12 atoms, 432 k-points, 2,420-point k-mesh for the density of states, spin-polarised): 19 s on 16 vCPUs (AMD EPYC)."]}}